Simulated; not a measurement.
{"material": "amorphous Al₆₅B₂₄Ge₁₁ oxide", "family": "silicate glasses and oxynitrides", "design": {"base": "Al", "second": "Ge", "second_percent": 11, "third": "B", "third_percent": 24, "fourth": null, "fourth_percent": 0, "nitrogen": 0}, "nominal_atomic_percent": {"Al": 25.44, "B": 9.39, "Ge": 4.31, "O": 60.86}, "method": "One cell of this glass, which learned potentials quenched from the melt and DFT then relaxed. One cell's values scatter about the glass's. Springs kept the hot anions from pairing. So fast a quench leaves more disorder than a real glass has, and the composition may really crystallise or unmix. VASP then calculated the cells in r²SCAN+rVV10 at one k-point, without spin. A cell counts as relaxed if no force is over 0.15 eV/Å. A learned potential proposes how the ions follow a strain or a field, and directions in which it slides are pinned. That can leave one cell's modulus a fifth too high. The moduli are Voigt's averages, an upper bound. Neighbours are counted within 1.32 times the cation's usual distance to its three nearest anions, and their means are over the cations. The mean bond length averages each kind of bond's median. The formation energy is from the elements' crystals and molecules, whose runs had their own cutoff and k-meshes, with no correction. The electrons' responses are plain r²SCAN's. The spectrum is of independent electrons on a finer mesh, with the empty bands raised by HSE06's shift. Tauc's line is fitted where α is 30,000 to 200,000 per cm, and no gap is given where it ends well below the cells' lowest transitions. The index is at 633 nm, from ε∞ in a finite field, with that spectrum's dispersion.", "check_against_measurements": {"summary": "Against measurements on dense films and bulk glasses of oxides and oxynitrides, this method's mean error, and its root-mean-square error in a change, were: density 1% low and 5% (45 cases); Young's modulus 18% low and 21% (29 cases); index 1% high and 3% (34 cases); dielectric constant κ 3% low and 37% (76 cases); Tauc gap 13% low and 23% (31 cases, and 1 with no value). Over amorphous materials of all sorts, they were 1% high and 2% for 50 bond lengths, and 1% high and 13% for 53 coordination numbers. No formation energy or thermal conductivity was compared.", "properties": {"density": {"bar": "met", "least_change_taken_as_resolved": "12%"}, "Young's modulus": {"bar": "missed, with an error in a change of 21% (23% among films), against a bar of 11% and 64% for predicting no change", "least_change_taken_as_resolved": "26%"}, "refractive index": {"bar": "missed, with an error in a change of 4.1% among films, against a bar of 3.5% and 19% for predicting no change", "least_change_taken_as_resolved": "7%"}, "dielectric constant κ": {"bar": "missed, with an error in a change of 37% (45% among films), against a bar of 15% and 90% for predicting no change", "least_change_taken_as_resolved": "57%"}, "Tauc gap": {"bar": "missed, with an error in a change of 23%, against a bar of 9% and 39% for predicting no change", "least_change_taken_as_resolved": "26%"}, "mean bond length": {"bar": "missed, with an error in a change of 2.7% among films, against a bar of 2% and 22% for predicting no change", "least_change_taken_as_resolved": "4%"}, "mean coordination number": {"bar": "missed, with an error in a change of 13% (15% among films), against a bar of 10% and 69% for predicting no change", "least_change_taken_as_resolved": "17%"}}}, "atoms_in_the_cell": {"Al": 25, "B": 9, "Ge": 4, "O": 59}, "density_g_per_cm3": 3.0, "youngs_modulus_gpa": 111.618, "mean_coordination": 4.158, "mean_bond_length_angstrom": 1.726, "formation_energy_ev_per_atom": -2.866, "static_dielectric_constant": 7.022, "refractive_index": 1.628, "tauc_gap_ev": 5.216, "bulk_modulus_gpa": 77.796, "shear_modulus_gpa": 44.262, "electronic_dielectric_constant": 2.613, "hse06_gap_between_levels_at_gamma_ev": 5.114, "failures": [], "structure_from_the_learned_potential": {"cubic_cell_side_angstrom": 10.368, "positions_angstrom": {"Al": [[9.234, 9.11, 4.313], [9.742, 0.154, 9.579], [1.857, 9.533, 0.605], [4.738, 2.684, 7.514], [0.682, 7.403, 6.085], [2.213, 0.569, 3.473], [8.144, 2.7, 0.553], [5.556, 4.629, 2.885], [7.341, 8.711, 8.881], [5.356, 1.791, 2.909], [10.054, 2.479, 8.054], [4.91, 9.831, 0.176], [0.754, 0.068, 6.469], [8.099, 5.952, 9.424], [6.215, 9.275, 3.751], [10.146, 4.909, 0.705], [2.785, 2.882, 2.208], [7.835, 3.497, 4.026], [5.359, 6.816, 0.193], [2.385, 1.227, 9.292], [4.866, 6.814, 5.102], [3.403, 0.245, 6.376], [6.227, 1.817, 5.465], [7.093, 3.429, 8.451], [3.647, 8.184, 2.497]], "B": [[9.425, 1.913, 4.837], [0.029, 2.59, 2.558], [3.231, 8.039, 6.757], [1.772, 3.984, 9.184], [4.093, 4.977, 8.717], [7.163, 8.149, 6.083], [7.459, 5.515, 1.683], [9.373, 6.816, 2.569], [10.05, 7.845, 10.039]], "Ge": [[8.015, 0.355, 2.015], [9.021, 5.053, 6.553], [1.602, 5.847, 3.242], [4.755, 2.391, 0.23]], "O": [[10.278, 9.015, 5.699], [8.144, 4.834, 5.115], [4.121, 9.096, 6.756], [3.239, 10.048, 10.011], [9.872, 3.161, 1.39], [3.62, 6.828, 6.294], [1.89, 8.225, 7.063], [10.346, 5.829, 2.24], [2.938, 2.426, 0.489], [4.776, 8.279, 3.859], [7.353, 2.013, 2.182], [1.184, 6.303, 4.82], [6.897, 9.417, 2.138], [9.621, 2.824, 3.7], [0.936, 0.477, 10.255], [2.641, 6.836, 2.323], [6.857, 7.147, 9.606], [9.254, 0.102, 3.202], [6.226, 9.815, 9.478], [2.2, 10.359, 5.096], [9.763, 7.794, 3.347], [4.229, 5.983, 9.572], [8.148, 6.71, 2.002], [1.945, 4.208, 2.883], [4.648, 8.238, 0.996], [5.904, 0.57, 4.168], [7.636, 8.683, 7.206], [8.694, 2.838, 9.158], [2.478, 9.581, 2.301], [4.206, 1.833, 8.934], [2.137, 0.657, 7.547], [5.994, 3.084, 4.149], [3.562, 1.669, 3.26], [5.146, 0.933, 1.208], [9.908, 0.701, 7.919], [4.726, 3.369, 1.893], [4.692, 5.55, 3.983], [0.047, 1.316, 5.419], [6.045, 5.747, 1.395], [1.192, 4.749, 10.106], [9.132, 8.823, 9.546], [0.804, 8.188, 0.288], [6.407, 2.964, 10.091], [6.374, 7.1, 5.917], [8.605, 0.833, 0.406], [1.145, 1.789, 2.597], [1.258, 2.724, 8.859], [7.543, 8.839, 4.853], [7.373, 4.526, 2.684], [4.445, 1.654, 6.13], [7.833, 5.005, 7.993], [9.998, 3.662, 6.825], [2.897, 4.319, 8.448], [8.075, 1.985, 5.114], [6.503, 2.434, 7.152], [5.156, 4.311, 8.099], [9.764, 6.552, 6.914], [8.212, 4.803, 0.471], [9.668, 6.532, 9.93]]}}, "structure_relaxed_by_dft": {"cubic_cell_side_angstrom": 10.356, "positions_angstrom": {"Al": [[9.244, 9.111, 4.314], [9.726, 0.166, 9.565], [1.86, 9.524, 0.598], [4.732, 2.664, 7.497], [0.675, 7.397, 6.112], [2.202, 0.564, 3.472], [8.126, 2.705, 0.546], [5.543, 4.619, 2.881], [7.336, 8.714, 8.884], [5.346, 1.786, 2.904], [10.038, 2.49, 8.042], [4.903, 9.83, 0.177], [0.745, 0.083, 6.47], [8.089, 5.951, 9.4], [6.218, 9.251, 3.75], [10.135, 4.91, 0.695], [2.774, 2.873, 2.206], [7.824, 3.488, 4.008], [5.35, 6.823, 0.189], [2.383, 1.226, 9.275], [4.873, 6.798, 5.096], [3.395, 0.235, 6.366], [6.222, 1.8, 5.459], [7.064, 3.428, 8.44], [3.641, 8.173, 2.502]], "B": [[9.417, 1.904, 4.821], [0.032, 2.592, 2.548], [3.242, 8.013, 6.778], [1.782, 3.981, 9.164], [4.109, 4.981, 8.688], [7.17, 8.138, 6.076], [7.437, 5.511, 1.675], [9.355, 6.819, 2.564], [10.045, 7.839, 10.022]], "Ge": [[8.008, 0.357, 2.017], [9.003, 5.053, 6.536], [1.584, 5.835, 3.26], [4.743, 2.394, 0.23]], "O": [[10.27, 9.003, 5.714], [8.14, 4.834, 5.088], [4.126, 9.084, 6.774], [3.238, 10.039, 9.995], [9.859, 3.163, 1.38], [3.647, 6.804, 6.309], [1.898, 8.181, 7.096], [10.323, 5.822, 2.24], [2.922, 2.433, 0.482], [4.773, 8.262, 3.862], [7.339, 2.017, 2.184], [1.157, 6.281, 4.845], [6.9, 9.393, 2.137], [9.606, 2.826, 3.688], [0.935, 0.479, 10.237], [2.622, 6.832, 2.343], [6.852, 7.149, 9.6], [9.255, 0.119, 3.206], [6.228, 9.826, 9.479], [2.199, 10.323, 5.09], [9.762, 7.811, 3.325], [4.238, 6.005, 9.526], [8.121, 6.71, 2.01], [1.917, 4.193, 2.881], [4.638, 8.237, 1.001], [5.899, 0.561, 4.156], [7.622, 8.671, 7.21], [8.677, 2.839, 9.141], [2.479, 9.571, 2.296], [4.204, 1.821, 8.923], [2.134, 0.645, 7.538], [5.985, 3.076, 4.148], [3.554, 1.662, 3.261], [5.135, 0.928, 1.214], [9.896, 0.712, 7.903], [4.714, 3.36, 1.895], [4.671, 5.536, 3.979], [0.062, 1.316, 5.402], [6.017, 5.738, 1.387], [1.183, 4.749, 10.071], [9.12, 8.822, 9.533], [0.812, 8.183, 0.282], [6.402, 2.958, 10.087], [6.387, 7.083, 5.89], [8.598, 0.843, 0.409], [1.143, 1.781, 2.591], [1.262, 2.72, 8.832], [7.555, 8.84, 4.849], [7.354, 4.518, 2.675], [4.434, 1.643, 6.113], [7.814, 4.997, 7.977], [9.988, 3.661, 6.802], [2.917, 4.304, 8.431], [8.064, 1.973, 5.098], [6.5, 2.408, 7.143], [5.179, 4.287, 8.095], [9.728, 6.56, 6.928], [8.196, 4.803, 0.463], [9.655, 6.526, 9.917]]}}, "run_times": ["melt and quench on the learned potential PET-MAD-S 1.6 (with VASP's single points, to correct its pressure), 6 runs (97 to 102 atoms): 7,412 to 10,510 s each on 4 vCPUs (AMD EPYC).", "r²SCAN+rVV10 relaxation in VASP, 6 runs (97 to 102 atoms): 358 to 660 s each on 16 vCPUs (AMD EPYC, Intel Xeon).", "r²SCAN response to a field in VASP, 4 runs (97 to 102 atoms): 810 to 1,835 s each on 16 vCPUs (AMD EPYC, Intel Xeon).", "r²SCAN+rVV10 force constants in VASP, 4 runs (97 to 102 atoms): 798 to 1,101 s each on 16 vCPUs (AMD EPYC).", "r²SCAN+rVV10 elastic constants in VASP, 6 runs (97 to 102 atoms): 1,067 to 1,638 s each on 16 vCPUs (AMD EPYC, Intel Xeon).", "HSE06 levels in VASP, 4 runs (97 to 102 atoms): 117 to 170 s each on 16 vCPUs (AMD EPYC).", "r²SCAN optical spectrum in VASP, 4 runs (97 to 102 atoms): 650 to 994 s each on 16 vCPUs (AMD EPYC, Intel Xeon)."]}